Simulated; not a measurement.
{"formula": "Ba2Cu6GaSi", "space_group": "R-3m", "property": "Bader charges", "method": {"name": "r²SCAN, with Bader's analysis of the density", "program": "our DFT code", "known_error": "In our tests on over 100 crystals, our DFT code's and VASP's mean charges of an element differed by 0.01 e in the median, and by about 0.3 e at most, in perchlorates, where our DFT code's match a calculation with all the electrons."}, "notes": ["A Bader charge is not an oxidation state: in a salt it's usually smaller, and in an alloy it also counts how the atoms share the space.", "Our own script averages the atoms' charges, and gives any maximum of the density on a bond between two like atoms of a non-metal or metalloid to those atoms.", "Electrons between the atoms, as in an electride, count as an atom's unless the density has a maximum there."], "structure": {"cell": {"a": 6.276, "c": 17.039}, "sites": [["Ba", "6c", 0, 0, 0.2932], ["Cu", "18h", 0.1319, 0.8681, 0.1216], ["Ga", "3a", 0, 0, 0], ["Si", "3b", 0, 0, 0.5]], "relaxed_in": "r²SCAN", "starting_structure": "a calculated one from the Alexandria database"}, "values": {"mean_charges_e": {"Ba": 1.22, "Cu": -0.32, "Ga": -0.35, "Si": -0.14}, "mean_basin_volumes_Å3": {"Ba": 26.5, "Cu": 17.0, "Ga": 21.3, "Si": 17.5}}, "ground_state": {"method": "r²SCAN", "program": "our DFT code", "energy_above_hull_meV_per_atom": 57, "magnetic_order": "none"}, "run_times": {"this_property": ["Our DFT code, r²SCAN single point with Bader charges (10 atoms, 448 k-points): 27 s on 4 vCPUs (AMD EPYC)."]}}